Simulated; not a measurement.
{"formula": "Sn3N4", "space_group": "Fd-3m", "property": "electronic permittivity and Born charges", "method": {"name": "HSE06 perturbation theory, with the ions held, on the structure from r²SCAN", "program": "dft", "known_error": "In our tests of HSE06 on 19 crystals without moments, the electronic permittivity was typically 2% from the measured one, and at worst 35% too low."}, "notes": ["The indices and the reflectance, at normal incidence, hold well below the gap and above the vibrations, and the polarisability is by Clausius and Mossotti's relation.", "Tensors have x along a and y in the plane of a and b, and a Born tensor is that of the atom at its site's listed position, with a row for each direction of the field. An element's sites are numbered in the structure's order.", "The structure's stability wasn't tested in HSE06.", "The values leave out spin–orbit coupling."], "caution": "Some of these results are doubtful; see the notes after them.", "structure": {"origin_choice": 2, "cell": {"a": 9.037}, "sites": [["Sn", "8a", 0.125, 0.125, 0.125], ["Sn", "16d", 0.5, 0.5, 0.5], ["N", "32e", 0.259, 0.259, 0.259]], "relaxed_in": "r²SCAN", "starting_structure": "a calculated one from the Materials Project"}, "values": {"electronic_permittivity": 6.73, "refractive_index": 2.59, "principal_refractive_indices": [2.594, 2.594, 2.594], "birefringence": 0.0, "reflectance_below_the_gap": 0.197, "electronic_polarisability_Å3_per_formula_unit": 14.5, "electronic_permittivity_tensor": [[6.73, 0, 0], [0, 6.73, 0], [0, 0, 6.73]], "born_charges_e": [{"site": "Sn1", "mean": 3.87}, {"site": "Sn2", "mean": 4.2, "tensor": [[4.2, 0.17, 0.17], [0.17, 4.2, 0.17], [0.17, 0.17, 4.2]]}, {"site": "N", "mean": -3.07, "tensor": [[-3.07, -0.33, -0.33], [-0.33, -3.07, -0.33], [-0.33, -0.33, -3.07]]}]}, "ground_state": {"method": "r²SCAN", "program": "dft", "energy_above_hull_meV_per_atom": 89, "magnetic_order": "none"}, "notes_on_the_results": {"notes": ["Where the gap without exact exchange is narrow or closed, as it is here, HSE06's electronic permittivity can be far off.", "The remaining notes are on the crystal's structure and ground state.", "At its size, the gap in r²SCAN is typically 20 to 40% too narrow, by our tests, and can be under half the real one."]}, "run_times": {"this_property": ["HSE06 single point (14 atoms, 4×4×4 k-mesh): 12 s on 16 vCPUs (AMD EPYC).", "HSE06 DFPT permittivity and Born charges with their ground state (14 atoms, 4×4×4 k-mesh, 8×8×8 k-mesh for the field's response in a reduced basis, 2×2×2 k-mesh for the exact exchange in that response): 4.5 min on 32 vCPUs (AMD EPYC).", "Together these used 2.5 vCPU-hours."]}}